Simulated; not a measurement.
{"formula": "C4H10N2", "space_group": "P2_1/c", "property": "orbital make-up of the electronic states", "method": {"name": "r²SCAN+rVV10, with Löwdin's projections of the states", "program": "our DFT code", "known_error": "In our tests on 61 crystals, our DFT code and VASP agreed within 0.05 eV on a centre and 1 point on a share nine times in ten, but another choice of orbitals often changes a share by 10 to 60% of itself, and typically moves a centre by 0.1 eV, or by 0.3 for an early metal's d and 0.7 for a metal's p."}, "notes": ["Our DFT code projects the states on free atoms' orbitals, made orthogonal by Löwdin's method, and our own script averages over energy, so counts and shares are approximate.", "A shell's centre is the mean energy of the middle 80% of its filled states, over all its element's atoms, and its marks are the means around their 10% and 90% points. Its count includes its share of the bonds, so a formally empty shell has one too.", "What a shell has below the lowest energy that is counted, as in the 2s bands of N, O and F, is left out, so its count can be short.", "Energies are from the valence-band top, and states are counted down to −12 eV. A shell may have gaps between its marks, so its centre is a mean and needn't be a level. Weight in a distant band can pull a mark far out, and the centre too.", "The shares of the highest filled and the lowest empty state are means over any states that are degenerate with them. Those within 0.3 eV can differ, since a flatter band nearby can outweigh that state.", "The remaining notes are on the crystal's structure and ground state.", "In a crystal of molecules, the gap in r²SCAN+rVV10 was typically 35 to 45% narrower than by G₀W₀ in our tests."], "caution": "Some of these results are doubtful; see the notes after them.", "structure": {"cell": {"a": 5.944, "b": 5.096, "c": 8.411, "beta": 112.63}, "sites": [["C", "4e", 0.1994, 0.1643, 0.0133], ["C", "4e", 0.2322, 0.5873, 0.6167], ["H", "4e", 0.0291, 0.6941, 0.2198], ["H", "4e", 0.1778, 0.1718, 0.592], ["H", "4e", 0.2724, 0.7486, 0.5438], ["H", "4e", 0.3607, 0.2029, 0.9843], ["H", "4e", 0.387, 0.9314, 0.2401], ["N", "4e", 0.0116, 0.638, 0.6487]], "relaxed_in": "r²SCAN+rVV10", "starting_structure": "a measured one from the Crystallography Open Database"}, "values": {"filled_shells": {"C 2p": {"electrons_per_atom": 2.8, "centre_eV": -5.36, "lower_mark_eV": -8.6, "upper_mark_eV": -3.1}, "H 1s": {"electrons_per_atom": 0.7, "centre_eV": -5.54, "lower_mark_eV": -9.8, "upper_mark_eV": -1.9}, "N 2p": {"electrons_per_atom": 3.8, "centre_eV": -4.05, "lower_mark_eV": -9.0, "upper_mark_eV": -0.2}}, "shares_within_0.3_eV_of_the_valence_band_top_percent": {"N 2p": 70, "H 1s": 16, "C 2p": 8, "the rest": 7}, "shares_within_0.3_eV_of_the_conduction_band_bottom_percent": {"H 1s": 44, "C 2p": 13, "N 2p": 3, "the rest": 40}, "shares_of_the_highest_filled_state_percent": {"N 2p": 69, "H 1s": 12, "C 2p": 11, "the rest": 8}, "shares_of_the_lowest_empty_state_percent": {"H 1s": 46, "C 2p": 12, "N 2p": 3, "the rest": 39}}, "ground_state": {"method": "r²SCAN+rVV10", "program": "our DFT code", "energy_above_hull_meV_per_atom": 122, "magnetic_order": "none"}, "notes_on_the_results": {"notes": ["The rest of the states lies in shells that aren't named, such as most elements' outer s, or in no orbital, as between the atoms. At the conduction-band bottom it is so large that the named shells are a poor description.", "The remaining notes are on the crystal's structure and ground state.", "Its volume ends 8% smaller than in the measured structure from which it began. The calculation leaves out thermal and zero-point expansion."]}, "run_times": {"this_property": ["Our DFT code, r²SCAN+rVV10 single point with density of states (32 atoms, 100 k-points, 770-point k-mesh for the density of states): 19 s on 16 vCPUs (AMD EPYC)."]}}